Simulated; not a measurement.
{"formula": "Sr2Ge2Sb", "space_group": "P4/mbm", "property": "Bader charges", "method": {"name": "r²SCAN+rVV10, with Bader's analysis of the density", "program": "our DFT code", "known_error": "In our tests on over 100 crystals, our DFT code's and VASP's mean charges of an element differed by 0.01 e in the median, and by about 0.3 e at most, in perchlorates, where our DFT code's match a calculation with all the electrons."}, "notes": ["A Bader charge is not an oxidation state: in a salt it's usually smaller, and in an alloy it also counts how the atoms share the space.", "Our own script averages the atoms' charges, and gives any maximum of the density on a bond between two like atoms of a non-metal or metalloid to those atoms.", "Electrons between the atoms, as in an electride, count as an atom's unless the density has a maximum there.", "The values leave out spin–orbit coupling."], "structure": {"cell": {"a": 7.734, "c": 4.617}, "sites": [["Sr", "4g", 0.1806, 0.6806, 0], ["Ge", "4h", 0.3854, 0.8854, 0.5], ["Sb", "2b", 0, 0, 0.5]], "relaxed_in": "r²SCAN+rVV10", "starting_structure": "a calculated one from the Alexandria database"}, "values": {"mean_charges_e": {"Sr": 1.35, "Ge": -1.01, "Sb": -0.68}, "mean_basin_volumes_Å3": {"Sr": 19.9, "Ge": 30.1, "Sb": 38.2}}, "ground_state": {"method": "r²SCAN+rVV10", "program": "our DFT code", "energy_above_hull_meV_per_atom": 127, "magnetic_order": "none"}, "run_times": {"this_property": ["Our DFT code, r²SCAN+rVV10 single point with Bader charges (10 atoms, 350 k-points): 59 s on 4 vCPUs (Intel Xeon)."]}}